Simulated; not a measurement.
{"formula": "Zn3BeSe4", "space_group": "P-43m", "property": "relaxed structure and formation energy", "method": {"name": "r²SCAN", "program": "dft", "known_error": "On compounds other than oxides and halides in our tests, it missed measured formation enthalpies by 0.06 eV per atom and volumes by 1.6% on average. Its competing phases and elements may have used any of our builds. Put on one zero, their energies agreed within 0.13 meV per atom in nine of ten, but about one magnetic run in fifty ended in another state."}, "notes": ["A learned potential took the relaxation's first steps, and DFT finished it. No distortion of lower symmetry was looked for, except any that an order of spins or orbitals brings, so the crystal may be unstable against one.", "The hull is built from a list of measured and predicted phases of these elements, in the same method. Most of those were relaxed by a learned potential and then loosely by DFT, which in a few left the potential's cell as it was.", "The formation energy is relative to hcp Zn, hcp Be and trigonal Se.", "Our list of phases has no other structure of this formula, so none was compared.", "The gap in r²SCAN is typically 20 to 30% too narrow, by our tests."], "values": {"formation_energy_eV_per_atom": -0.856, "energy_above_hull_meV_per_atom": 17, "cohesive_energy_eV_per_atom": 3.15, "band_gap_eV": 2.48, "gap_is_direct": true, "least_direct_gap_eV": 2.48, "density_g_per_cm3": 5.09, "volume_Å3_per_atom": 21.26, "magnetic_order": "none", "dimensions_of_bonding": 3, "is_polar": false, "nearest_neighbours_Å": {"Be–Se": 2.27, "Zn–Se": 2.44}, "neighbours": {"Zn": "4 Se at 2.44 Å [ZnSe₄ tetrahedron, angles 107 to 115°]", "Be": "4 Se at 2.27 Å [BeSe₄ tetrahedron]", "Se": "1 Be at 2.27 Å and 3 Zn at 2.44 Å"}, "shortest_distances_of_other_pairs_Å": {"Zn–Zn": 3.92, "Zn–Be": 3.92}, "lowest_mixture_of_other_formulas": [{"formula": "ZnSe", "space_group": "F-43m", "share_of_atoms": 0.75, "formation_energy_eV_per_atom": -0.851, "structure_is_from": "the Materials Project"}, {"formula": "BeSe", "space_group": "F-43m", "share_of_atoms": 0.25, "formation_energy_eV_per_atom": -0.939, "structure_is_from": "the Materials Project"}], "energy_above_that_mixture_meV_per_atom": 17}, "structure": {"cell": {"a": 5.54}, "sites": [["Zn", "3c", 0, 0.5, 0.5], ["Be", "1a", 0, 0, 0], ["Se", "4e", 0.2367, 0.2367, 0.2367]], "relaxed_in": "r²SCAN", "before_relaxation": {"source": "a calculated one, made by putting other elements into a structure from the Materials Project or the Crystallography Open Database and relaxing it with the learned potential PET-OMat", "space_group": "P-43m", "cell": {"a": 5.598}, "sites": [["Zn", "3c", 0, 0.5, 0.5], ["Be", "1a", 0, 0, 0], ["Se", "4e", 0.2355, 0.2355, 0.2355]]}}, "notes_on_the_results": {"notes": ["Through its 4 Se, Zn shares corners with 8 Zn (Zn–Se–Zn 107°) and 4 Be. Through its 4 Se, Be shares corners with 12 Zn.", "No moments survive from a start with parallel spins.", "The band gap is direct, at Γ."]}, "run_times": {"relaxation_and_ground_state": ["r²SCAN single point, 2 runs (8 atoms): 6 s (256 k-points) and 11 s (54 k-points, spin-polarised) on 4 vCPUs (Intel Xeon).", "r²SCAN relaxation (8 atoms, 54 k-points, 4 steps): 5 s on 4 vCPUs (Intel Xeon 6975P-C).", "r²SCAN single point with band energies, 2 runs (8 atoms, 54 k-points): 5 s (bands at 2 k-points) and 13 s (bands at 36 k-points) on 4 vCPUs (AMD EPYC).", "Together these used 2.7 vCPU-minutes."]}}